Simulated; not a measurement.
{"formula": "CaIn6Sn", "space_group": "P4/mmm", "property": "electric field gradients and quadrupole couplings", "method": {"name": "r²SCAN", "program": "dft", "known_error": "In our tests on 74 crystals, 83 quadrupole couplings of various elements lay typically 10% from the measured ones, and within 25% four times in five, though small ones can be far off."}, "notes": ["The gradients are for atoms at rest. Vzz is the tensor's principal value of largest size. A coupling is the size of eQVzz/h, for the isotope's tabulated quadrupole moment Q (Stone, IAEA, INDC(NDS)-0833, 2021). A site's number counts its element's sites in the structure's order.", "Spin–orbit coupling is left out, which can move the gradients at and beside In and Sn. In our tests it moved some heavy elements' by next to nothing, and Bi's in Bi₂Se₃ by over half.", "The remaining notes are on the crystal's structure and ground state.", "r²SCAN puts grey tin, the reference for Sn, about 0.1 eV per atom too far below white tin, the metal (against the real difference in Mehl et al., arXiv:2010.07168). So a metal's formation energy can be about 0.1 eV too high for each Sn atom, as our fit to measured intermetallics also finds, with a wide scatter. That changes its energy above the hull only where elemental Sn is a competing phase."], "caution": "Some of these results are doubtful; see the notes after them.", "structure": {"cell": {"a": 6.857, "c": 4.506}, "sites": [["Ca", "1a", 0, 0, 0], ["In", "2f", 0, 0.5, 0], ["In", "4k", 0.2556, 0.2556, 0.5], ["Sn", "1c", 0.5, 0.5, 0]], "relaxed_in": "r²SCAN", "starting_structure": "a calculated one from the Alexandria database"}, "values": {"sites": {"Ca": {"Vzz_1e21_V_per_m2": null}, "In1": {"Vzz_1e21_V_per_m2": -9.22, "asymmetry": 0.34, "Vzz_axis": "at right angles to c (towards a neighbouring Ca)", "isotope": "115In", "quadrupole_coupling_size_MHz": 172, "highest_NQR_line_MHz": 28.4}, "In2": {"Vzz_1e21_V_per_m2": 3.19, "asymmetry": 0.02, "Vzz_axis": "at right angles to c", "isotope": "115In", "quadrupole_coupling_size_MHz": 59.5, "highest_NQR_line_MHz": 9.92}, "Sn": {"Vzz_1e21_V_per_m2": -4.34, "asymmetry": 0.0}}}, "ground_state": {"method": "r²SCAN", "program": "dft", "energy_above_hull_meV_per_atom": 66, "magnetic_order": "none"}, "notes_on_the_results": {"notes": ["In 10²¹ V/m², Vzz comes out as +0.13 (asymmetry 0.00) at Ca. That isn't given as a value, since it changes much with the k-points.", "By Löwdin's projections, In1's p orbital along the axis of Vzz holds 0.72 electrons, and the two across it 0.54 each on average; In2's p orbital along the axis of Vzz holds 0.57 electrons, and the two across it 0.64 each on average. These counts move charge from anions to cations, so they compare only between sites with like neighbours, and to about 0.03 electron. In our tests an imbalance of under 0.2 electron followed the gradient poorly.", "At Sn, a coarser mesh of k-points may change the gradient by up to a quarter, or by 0.04 × 10²¹ V/m² where it is small."]}, "run_times": {"this_property": ["r²SCAN single point with electric field gradients (8 atoms, 1,944 k-points): 14 s on 16 vCPUs (AMD EPYC).", "r²SCAN single point with electric field gradients (8 atoms, 882 k-points): 27 s on 4 vCPUs (AMD EPYC).", "r²SCAN single point (8 atoms, 400 k-points): 24 s on 4 vCPUs (AMD EPYC).", "Together these used 7.1 vCPU-minutes."]}}